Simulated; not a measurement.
{"formula": "CaY3Si8", "space_group": "P-4m2", "property": "electric field gradients and quadrupole couplings", "method": {"name": "r²SCAN", "program": "dft", "known_error": "In our tests on 74 crystals, 83 quadrupole couplings of various elements lay typically 10% from the measured ones, and within 25% four times in five, though small ones can be far off."}, "notes": ["The gradients are for atoms at rest. Vzz is the tensor's principal value of largest size. A coupling is the size of eQVzz/h, for the isotope's tabulated quadrupole moment Q (Stone, IAEA, INDC(NDS)-0833, 2021). A site's number counts its element's sites in the structure's order."], "caution": "Some of these results are doubtful; see the notes after them.", "values": {"sites": {"Ca": {"Vzz_1e21_V_per_m2": -0.31, "asymmetry": 0.0, "Vzz_axis": "along c", "isotope": "43Ca", "quadrupole_coupling_size_MHz": 0.303, "highest_NQR_line_MHz": 0.065}, "Y1": {"Vzz_1e21_V_per_m2": -1.8, "asymmetry": 0.0}, "Y2": {"Vzz_1e21_V_per_m2": -1.57, "asymmetry": 0.26}, "Si1": {"Vzz_1e21_V_per_m2": 2.19, "asymmetry": 0.69}, "Si2": {"Vzz_1e21_V_per_m2": -2.57, "asymmetry": 0.88}, "Si3": {"Vzz_1e21_V_per_m2": 2.36, "asymmetry": 0.55}, "Si4": {"Vzz_1e21_V_per_m2": 2.28, "asymmetry": 0.53}}}, "structure": {"cell": {"a": 4.217, "c": 13.266}, "sites": [["Ca", "1a", 0, 0, 0], ["Y", "1c", 0.5, 0.5, 0.5], ["Y", "2g", 0, 0.5, 0.2504], ["Si", "2e", 0, 0, 0.4139], ["Si", "2f", 0.5, 0.5, 0.0874], ["Si", "2g", 0, 0.5, 0.6631], ["Si", "2g", 0, 0.5, 0.8347]], "relaxed_in": "r²SCAN", "starting_structure": "a guess, made by putting other elements into another crystal's structure, and relaxing or resizing it with learned potentials"}, "ground_state": {"method": "r²SCAN", "program": "dft", "energy_above_hull_meV_per_atom": 66, "magnetic_order": "none"}, "notes_on_the_results": {"notes": ["At Ca, a coarser mesh of k-points changes the gradient by 6%.", "At Y1, Y2, Si1, Si2, Si3 and Si4, a coarser mesh of k-points may change the gradient by up to a quarter, or by 0.04 × 10²¹ V/m² where it is small.", "Where the asymmetry is near 1, Vzz's sign and axis say little."]}, "run_times": {"this_property": ["r²SCAN single point with electric field gradients (12 atoms, 768 k-points): 16 s on 16 vCPUs (Intel Xeon).", "r²SCAN single point with electric field gradients (12 atoms, 392 k-points): 15 s on 4 vCPUs (Intel Xeon).", "Together these used 5.3 vCPU-minutes."]}}